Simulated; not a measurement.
{"formula": "Sc3Zn3N", "space_group": "Fd-3m", "property": "Bader charges", "method": {"name": "r²SCAN, with Bader's analysis of the density", "program": "our DFT code", "known_error": "In our tests on over 100 crystals, our DFT code's and VASP's mean charges of an element differed by 0.01 e in the median, and by about 0.3 e at most, in perchlorates, where our DFT code's match a calculation with all the electrons."}, "notes": ["Sites are numbered by element in the order of the structure's list, and are given only where an element's atoms differ by 0.05 e or more.", "A Bader charge is not an oxidation state: in a salt it's usually smaller, and in an alloy it also counts how the atoms share the space.", "Our own script averages the atoms' charges, and gives any maximum of the density on a bond between two like atoms of a non-metal or metalloid to those atoms.", "Electrons between the atoms, as in an electride, count as an atom's unless the density has a maximum there."], "structure": {"origin_choice": 2, "cell": {"a": 11.995}, "sites": [["Sc", "48f", 0.4385, 0.125, 0.125], ["Zn", "16c", 0, 0, 0], ["Zn", "32e", 0.2047, 0.2047, 0.2047], ["N", "16d", 0.5, 0.5, 0.5]], "relaxed_in": "r²SCAN", "starting_structure": "a calculated one from the Alexandria database"}, "values": {"mean_charges_e": {"Sc": 1.54, "Zn": -0.81, "N": -2.01}, "charges_of_unlike_sites_e": {"Zn1": -0.66, "Zn2": -0.88}, "mean_basin_volumes_Å3": {"Sc": 11.4, "Zn": 19.2, "N": 14.7}, "electrons_outside_the_atoms_per_formula_unit": 0.18}, "ground_state": {"method": "r²SCAN", "program": "our DFT code", "energy_above_hull_meV_per_atom": 0, "magnetic_order": "none"}, "notes_on_the_results": {"notes": ["The density has maxima away from the nuclei, whose 0.18 electrons per formula unit belong to no atom."]}, "run_times": {"this_property": ["Our DFT code, r²SCAN single point with Bader charges (28 atoms, 6×6×6 k-mesh): 33 s on 16 vCPUs (Intel Xeon)."]}}